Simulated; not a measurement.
{"formula": "KCaTiCl6", "space_group": "C2/c", "property": "relaxed structure and formation energy", "method": {"name": "r²SCAN+U+rVV10 (U = 1.4 eV on Ti)", "program": "dft", "known_error": "On oxides and halides with a U in our tests, it missed measured formation enthalpies by 0.03 eV per atom and volumes by 2% on average. Its competing phases and elements may have used any of our builds. Put on one zero, their energies agreed within 0.13 meV per atom in nine of ten, but about one magnetic run in fifty ended in another state."}, "notes": ["A learned potential took the relaxation's first steps, and DFT finished it. No distortion of lower symmetry was looked for, except any that an order of spins or orbitals brings, so the crystal may be unstable against one.", "The hull is built from a list of measured and predicted phases of these elements, in the same method. Most of those were relaxed by a learned potential and then loosely by DFT, which in a few left the potential's cell as it was.", "The energies of the metals with a U, and of O₂, F₂ and Cl₂, each have a shift that is fitted to measured formation enthalpies.", "A label such as Cl1 counts that element's sites, in the structure's order.", "The crystal's structure is within 0.1 Å of space group P-31c.", "The formation energy is relative to bcc K, fcc Ca, Ti's fitted energy and Cl₂'s fitted energy.", "Our list of phases has no other structure of this formula, so none was compared.", "In our tests on five chlorides and bromides, the gap in r²SCAN with a U was up to 1.5 eV too narrow.", "r²SCAN+U+rVV10 can choose the wrong magnetic order, or give one to a crystal that really has none.", "A U can give moments to a compound with one d electron that really has none, as it does the metal SrVO₃, and VO₂, whose ions really pair.", "With a U, an order of the d orbitals can distort a crystal far more than it really does."], "caution": "Some of these results are doubtful; see the notes after them.", "values": {"formation_energy_eV_per_atom": -2.258, "energy_above_hull_meV_per_atom": 14, "band_gap_eV": 1.79, "gap_is_direct": true, "least_direct_gap_eV": 1.79, "density_g_per_cm3": 2.21, "volume_Å3_per_atom": 28.43, "magnetic_order": "ferromagnetic", "kind_of_order_is_decided_in_this_method": false, "net_moment_μB_per_formula_unit": 1.0, "dimensions_of_bonding": 3, "is_polar": false, "nearest_neighbours_Å": {"Ti–Cl": 2.43, "Ca–Cl": 2.71, "K–Cl": 3.07}, "neighbours": {"K": "6 Cl (4 at 3.07 and 2 at 3.08 Å) [KCl₆ octahedron]", "Ca": "6 Cl (2 at 2.71, 2 at 2.72 and 2 at 2.73 Å) [CaCl₆ octahedron, angles 77 to 95°]", "Ti": "6 Cl (2 at 2.43, 2 at 2.45 and 2 at 2.46 Å) [TiCl₆ octahedron, angles 87 to 96°]", "Cl1": "1 Ti at 2.45 Å, 1 Ca at 2.72 Å and 1 K at 3.07 Å", "Cl2": "1 Ti at 2.43 Å, 1 Ca at 2.73 Å and 1 K at 3.08 Å", "Cl3": "1 Ti at 2.46 Å, 1 Ca at 2.71 Å and 1 K at 3.07 Å"}, "shortest_distances_of_other_pairs_Å": {"Ca–Ti": 3.9}, "lowest_mixture_of_other_formulas": [{"formula": "KCa2Cl5", "space_group": "P2_1/c", "share_of_atoms": 0.444, "formation_energy_eV_per_atom": -2.632, "structure_is_by_analogy": true}, {"formula": "TiCl3", "space_group": "P-1", "share_of_atoms": 0.37, "formation_energy_eV_per_atom": -1.898, "structure_is_from": "the Materials Project"}, {"formula": "K3TiCl6", "space_group": "P2_1/c", "share_of_atoms": 0.185, "formation_energy_eV_per_atom": -2.157, "structure_is_from": "the Materials Project"}], "energy_above_that_mixture_meV_per_atom": 14}, "structure": {"cell": {"a": 6.793, "b": 11.656, "c": 12.925, "beta": 90.34}, "sites": [["K", "4a", 0, 0, 0], ["Ca", "4e", 0, 0.3326, 0.25], ["Ti", "4e", 0, 0.6679, 0.25], ["Cl", "8f", 0.1324, 0.4844, 0.8608], ["Cl", "8f", 0.1623, 0.193, 0.8614], ["Cl", "8f", 0.2064, 0.1754, 0.3604]], "relaxed_in": "r²SCAN+U+rVV10 (U = 1.4 eV on Ti)", "before_relaxation": {"source": "a calculated one from the Alexandria database", "space_group": "P-31c", "cell": {"a": 6.824, "c": 13.627}, "sites": [["K", "2b", 0, 0, 0], ["Ca", "2c", "1/3", "2/3", 0.25], ["Ti", "2d", "2/3", "1/3", 0.25], ["Cl", "12i", 0.0335, 0.384, 0.6452]]}}, "notes_on_the_results": {"notes": ["The lowest orders that were compared lie within 1 meV per magnetic atom of each other, so in this method the crystal would order only below about 10 K, if at all, unless other pairs of spins couple more strongly.", "The crystal's relaxation began in space group P-31c with 18 atoms in the primitive cell, and didn't keep that symmetry.", "Through its 6 Cl, Ca shares edges with 3 Ti. Through its 6 Cl, Ti shares edges with 3 Ca. That count leaves out K.", "The magnetic order is undecided, since the lowest states are too close to rank with confidence.", "Occupations of the d shells' natural orbitals, out of 1 for each spin, with U = 1.4 eV on Ti: Ti, majority 0.99, 0.26, 0.23, 0.10 × 2 and minority 0.23, 0.22, 0.09, 0.08, 0.07.", "The electrons with a U may settle in several states, and this is the lowest that a search found in this cell. The orbitals with a U have less symmetry than the starting structure, and the atoms were free to follow.", "The band gap is direct, at the zone-boundary point k = (0, 1, 0). Both edges of the gap belong to the majority spin. Here k is in the reciprocal axes of the conventional cell."]}, "run_times": {"relaxation_and_ground_state": ["The learned potential PET-MAD, first guess at the structure, which DFT may not use (18 atoms): 17 s on 4 vCPUs (Intel Xeon).", "r²SCAN+U+rVV10 single point (18 atoms, 32 k-points, spin-polarised): 2.0 min on 4 vCPUs (Intel Xeon).", "r²SCAN+U+rVV10 search for the lowest filling of the orbitals, 3 runs (18 atoms, spin-polarised, light settings): from 41 s (9 k-points) to 15 min (12 k-points) on 4 vCPUs (Intel Xeon), summing to 24 min.", "r²SCAN+U+rVV10 single point, 12 runs (18 atoms): from 14 s (16 k-points, light settings) to 1.8 min (32 k-points, spin-polarised) on 4 vCPUs (Intel Xeon), summing to 9.5 min.", "r²SCAN+U+rVV10 single point, 9 runs (spin-polarised, light settings): from 6 s (18 atoms, 24 k-points) to 31 s (36 atoms, 12 k-points) on 16 vCPUs, summing to 2.9 min.", "r²SCAN+U+rVV10 relaxation, 5 runs (18 atoms, spin-polarised): from 22 s (16 k-points, 4 steps) to 75 s (16 k-points, 8 steps) on 16 vCPUs (Intel Xeon), summing to 3.4 min.", "r²SCAN+U+rVV10 single point with band energies, 2 runs (18 atoms, 75 k-points, spin-polarised): 24 s (bands at 58 k-points) and 42 s (bands at 10 k-points) on 16 vCPUs.", "Together these used 4.4 vCPU-hours."]}}